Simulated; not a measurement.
{"formula": "GaAsO4", "space_group": "P3_121", "property": "the elastic constants, and the bulk, shear and Young's moduli", "method": {"name": "small strains, starting from the crystal as relaxed in revPBE", "program": "our DFT code", "run_in": "revPBE", "as_run": ["Our DFT code strained the relaxed crystal, in revPBE."], "in_general": "The cell is strained slightly along each independent direction, its atoms are relaxed, and the elastic constants are read from the stresses, in the ground state's own method and magnetic order. The moduli are Hill's means for a dense polycrystal at 0 K. They say how a perfect crystal gives at first, and nothing of when it yields or breaks. Our DFT code, VASP or ABINIT gives the forces and stresses, and our own scripts fit the constants to them. Outside our DFT code they also relax the atoms, and they correct VASP's stress for its cutoff."}, "notes": ["Our DFT code strained the relaxed crystal, in revPBE."], "structure": {"cell": {"a": 5.2, "c": 11.755}, "sites": [["Ga", "3a", 0.4599, 0, "1/3"], ["As", "3b", 0.4602, 0, "5/6"], ["O", "6c", 0.0951, 0.6963, 0.2806], ["O", "6c", 0.1207, 0.7162, 0.7916]], "relaxed_in": "revPBE", "starting_structure": "a measured one from the Crystallography Open Database"}, "values": {"bulk_modulus_in_GPa": 34, "shear_modulus_in_GPa": 23, "Young's_modulus_in_GPa": 57}, "notes_on_the_results": {"notes": ["Elastic constants in GPa (atoms relaxed under strains of about 1%, x along a and y in the plane of a and b): C₁₁ = 53.9, C₁₂ = 17.2, C₁₃ = 22.1, C₃₃ = 79.4, C₄₄ = 30.1, C₁₄ = 1.1.", "A polycrystal, by Hill's mean: bulk modulus 33.7 GPa, shear modulus 23.4 GPa, Young's modulus 57.0 GPa, Poisson's ratio 0.22."]}, "run_times": {"this_calculation": ["Our DFT code, revPBE relaxation in a fixed cell for the elastic constants, 4 runs (18 atoms, 72 k-points): from 12 s (5 steps) to 20 s (6 steps) on 16 vCPUs, summing to 67 s.", "Our DFT code, revPBE relaxation in a fixed cell for the elastic constants (18 atoms, 72 k-points, 3 steps): 14 s on 4 vCPUs (AMD EPYC).", "Together these used 19 vCPU-minutes."]}}